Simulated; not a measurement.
{"series": "Permittivity and gap: anatase TiO₂ with 4 M for Ti and 1 Ti vacancy in 16 formula units, in the lowest arrangement found, stress-free", "what_changes": "M", "about": "These values are gathered from the members' own records, and the series may have further members that aren't given here. A pair of members is compared in the methods that have both. The methods disagree on it if two put it in opposite orders, each by more than any stated margin, and it's otherwise too close to tell if one is within that margin. Signs are counted likewise. A percentage is null where the mean size is within the margin. Agreement between methods doesn't show that they're right.", "quantities": [{"quantity": "1000 over the mean static permittivity", "methods_and_checks": ["DFT in VASP at 0 K, in small ordered cells, from structures that the learned potential PET-MAD proposed. Each functional has its own relaxations. A ferroelectric cell's permittivity is that of one frozen domain. So a dopant or strain that makes it more polar can lower it here, and yet raise it at room temperature, by bringing the Curie point nearer. No such permittivity has a check against measurements. Of the checks against measurements that bear on such cells, r²SCAN+rVV10 passed 1 and missed 3, as the members' records say. It missed the check of changes with doping and alloying. A doped cell is one arrangement in one shape of cell, either of which can decide the sign of a change."], "members": [{"member": "P", "note": "As the cell repeats, its added P atoms form endless rows of sites under 4 Å apart, with the arrangement that is lowest in r²SCAN+rVV10 and PBEsol. As the cell repeats, its added P atoms form endless sheets of sites under 4 Å apart, with the arrangement that is lowest in the LDA. By formal charges, its ions' shifts give a polarisation in µC/cm² of 38.2 in r²SCAN+rVV10, 35.8 in PBEsol and 30.6 in the LDA. The anatase cell ends in another form in the LDA than in r²SCAN+rVV10 and PBEsol, so their values are for different structures, in which some distances differ by about 0.9 Å or more, even at one volume. Its own record lists a doubt.", "r²SCAN+rVV10": 42.6, "PBEsol": 44.6, "LDA": 34.8}, {"member": "Sb", "note": "By formal charges, its ions' shifts give a polarisation in µC/cm² of 1.4 in r²SCAN+rVV10, 1.6 in PBEsol and 1.5 in the LDA.", "r²SCAN+rVV10": 35.8, "PBEsol": 32.3, "LDA": 37.8}, {"member": "Ta", "note": "As the cell repeats, its added Ta atoms form endless sheets of sites under 4 Å apart. By formal charges, its ions' shifts give a polarisation in µC/cm² of 0 in r²SCAN+rVV10, 0.9 in PBEsol and 2.1 in the LDA. Its own record lists a doubt.", "r²SCAN+rVV10": 12.1, "PBEsol": 7.3, "LDA": 18.0}, {"member": "V", "note": "As the cell repeats, its added V atoms form endless sheets of sites under 4 Å apart. By formal charges, its ions' shifts give a polarisation in µC/cm² of 8.8 in r²SCAN+rVV10, 10.6 in PBEsol and 9.2 in the LDA. Its own record lists a doubt.", "r²SCAN+rVV10": 13.0, "PBEsol": 10.4, "LDA": 15.1}], "agreement": {"margin": 0.5, "all methods": {"on_each_member's_sign": {"agree": 4, "disagree": 0}, "on_each_pair's_order": {"agree": 4, "disagree": 2}}, "PBEsol against r²SCAN+rVV10": {"on_each_member's_sign": {"agree": 4, "disagree": 0}, "on_each_pair's_order": {"agree": 6, "disagree": 0}, "mean_difference": -2.22, "mean_absolute_difference_as_percent_of_the_mean_size": 12.5, "mean_absolute_difference_in_changes_between_members_as_percent_of_their_mean_size": 18.6}, "LDA against r²SCAN+rVV10": {"on_each_member's_sign": {"agree": 4, "disagree": 0}, "on_each_pair's_order": {"agree": 4, "disagree": 2}, "mean_difference": 0.55, "mean_absolute_difference_as_percent_of_the_mean_size": 17.2, "mean_absolute_difference_in_changes_between_members_as_percent_of_their_mean_size": 36.0}}}, {"quantity": "the permittivity between fields of ±1 MV/cm along the most polarisable axis", "methods_and_checks": ["DFT in VASP at 0 K, in small ordered cells, from structures that the learned potential PET-MAD proposed. Each functional has its own relaxations. Of the checks against measurements that bear on such cells, r²SCAN+rVV10 passed none and missed 1, as the members' records say. A doped cell is one arrangement in one shape of cell, either of which can decide the sign of a change."], "members": [{"member": "P", "note": "As the cell repeats, its added P atoms form endless rows of sites under 4 Å apart, with the arrangement that is lowest in r²SCAN+rVV10 and PBEsol. As the cell repeats, its added P atoms form endless sheets of sites under 4 Å apart, with the arrangement that is lowest in the LDA. The anatase cell ends in another form in the LDA than in r²SCAN+rVV10 and PBEsol, so their values are for different structures, in which some distances differ by about 0.9 Å or more, even at one volume. Its own record lists a doubt.", "r²SCAN+rVV10": 30.7, "PBEsol": 33.7, "LDA": 46.6}, {"member": "Sb", "r²SCAN+rVV10": 36.5, "PBEsol": 41.1, "LDA": 33.4}, {"member": "Ta", "note": "As the cell repeats, its added Ta atoms form endless sheets of sites under 4 Å apart. Its own record lists a doubt.", "r²SCAN+rVV10": 87.6, "PBEsol": 105.0, "LDA": 66.3}, {"member": "V", "note": "As the cell repeats, its added V atoms form endless sheets of sites under 4 Å apart. Its own record lists a doubt.", "r²SCAN+rVV10": 76.1, "PBEsol": 81.6, "LDA": 66.2}], "agreement": {"margin": 2.0, "all methods": {"on_each_member's_sign": {"agree": 4, "disagree": 0}, "on_each_pair's_order": {"agree": 4, "disagree": 1, "too_close_to_tell": 1}}, "PBEsol against r²SCAN+rVV10": {"on_each_member's_sign": {"agree": 4, "disagree": 0}, "on_each_pair's_order": {"agree": 6, "disagree": 0}, "mean_difference": 7.63, "mean_absolute_difference_as_percent_of_the_mean_size": 13.2, "mean_absolute_difference_in_changes_between_members_as_percent_of_their_mean_size": 21.0}, "LDA against r²SCAN+rVV10": {"on_each_member's_sign": {"agree": 4, "disagree": 0}, "on_each_pair's_order": {"agree": 4, "disagree": 1, "too_close_to_tell": 1}, "mean_difference": -4.6, "mean_absolute_difference_as_percent_of_the_mean_size": 21.7, "mean_absolute_difference_in_changes_between_members_as_percent_of_their_mean_size": 56.3}}}, {"quantity": "the gap, in eV", "methods_and_checks": ["DFT in VASP at 0 K, in small ordered cells, from structures that the learned potential PET-MAD proposed. Each functional has its own relaxations, but for the hybrids and any G₀W₀, which are on the r²SCAN+rVV10 structures. Of the checks against measurements that bear on such cells, HSE06 passed 1 and missed none, as the members' records say. A doped cell is one arrangement in one shape of cell, either of which can decide the sign of a change."], "members": [{"member": "P", "note": "As the cell repeats, its added P atoms form endless rows of sites under 4 Å apart, with the arrangement that is lowest in r²SCAN+rVV10 and PBEsol. As the cell repeats, its added P atoms form endless sheets of sites under 4 Å apart, with the arrangement that is lowest in the LDA. The anatase cell ends in another form in the LDA than in r²SCAN+rVV10 and PBEsol, so their values are for different structures, in which some distances differ by about 0.9 Å or more, even at one volume. Its own record lists a doubt.", "r²SCAN+rVV10": 2.89, "PBEsol": 2.55, "LDA": 2.26, "HSE06": 4.1, "dielectric-dependent hybrid": 4.47}, {"member": "Sb", "r²SCAN+rVV10": 2.95, "PBEsol": 2.56, "LDA": 2.57, "HSE06": 4.16, "dielectric-dependent hybrid": 4.24}, {"member": "Ta", "note": "As the cell repeats, its added Ta atoms form endless sheets of sites under 4 Å apart. Its own record lists a doubt.", "r²SCAN+rVV10": 2.37, "PBEsol": 1.99, "LDA": 2.02, "HSE06": 3.5, "dielectric-dependent hybrid": 3.44}, {"member": "V", "note": "As the cell repeats, its added V atoms form endless sheets of sites under 4 Å apart. Its own record lists a doubt.", "r²SCAN+rVV10": 2.13, "PBEsol": 1.8, "LDA": 1.73, "HSE06": 3.25, "dielectric-dependent hybrid": 3.11}], "agreement": {"margin": 0.02, "all methods": {"on_each_member's_sign": {"agree": 4, "disagree": 0}, "on_each_pair's_order": {"agree": 5, "disagree": 1}}, "PBEsol against r²SCAN+rVV10": {"on_each_member's_sign": {"agree": 4, "disagree": 0}, "on_each_pair's_order": {"agree": 5, "disagree": 0, "too_close_to_tell": 1}, "mean_difference": -0.36, "mean_absolute_difference_as_percent_of_the_mean_size": 13.9, "mean_absolute_difference_in_changes_between_members_as_percent_of_their_mean_size": 7.4}, "LDA against r²SCAN+rVV10": {"on_each_member's_sign": {"agree": 4, "disagree": 0}, "on_each_pair's_order": {"agree": 6, "disagree": 0}, "mean_difference": -0.44, "mean_absolute_difference_as_percent_of_the_mean_size": 17.0, "mean_absolute_difference_in_changes_between_members_as_percent_of_their_mean_size": 28.9}, "HSE06 against r²SCAN+rVV10": {"on_each_member's_sign": {"agree": 4, "disagree": 0}, "on_each_pair's_order": {"agree": 6, "disagree": 0}, "mean_difference": 1.17, "mean_absolute_difference_as_percent_of_the_mean_size": 45.2, "mean_absolute_difference_in_changes_between_members_as_percent_of_their_mean_size": 11.7}, "dielectric-dependent hybrid against r²SCAN+rVV10": {"on_each_member's_sign": {"agree": 4, "disagree": 0}, "on_each_pair's_order": {"agree": 5, "disagree": 1}, "mean_difference": 1.23, "mean_absolute_difference_as_percent_of_the_mean_size": 47.6, "mean_absolute_difference_in_changes_between_members_as_percent_of_their_mean_size": 67.8}}}]}